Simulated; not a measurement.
{"formula": "ZrTa6Sn6", "space_group": "P6/mmm", "property": "optical response and colour of a metal", "method": {"name": "r²SCAN", "program": "dft", "known_error": "In our tests on 21 metals, its reflectance near 633 nm missed the measured one by 4 percentage points in the median, but by 19 to 28 in copper, TiN and AuAl₂, and in an earlier test by 38 in VN."}, "notes": ["The spectrum is that of independent particles, without local fields or spin–orbit coupling. The free electrons' damping isn't calculated, but taken as 0.1 eV. The transitions between bands are smeared by 0.1 eV, and their lifetimes, which would smooth peaks and dips, are left out.", "A reflectance is a flat surface's at normal incidence, and the colour is that of its mirror reflection in daylight. They and ε are means over polarisations. The film is free-standing and has that mean ε, and the sunlight is AM1.5G. The sphere is far smaller than the wavelength, and a value for a range is a mean over photon energy.", "The lowest plasmon is taken as the first energy at which ε₁ rises through zero with an ε₂ under 2, or under 5 if that zero is sharp. The strongest peak of energy loss can lie far higher. Over 8 eV ε₁ often grazes zero, so the plasmon can be many eV wide, and another zero could have counted. Its energy hasn't been tested against measurement."], "values": {"unscreened_plasma_energy_of_free_electrons_eV": 2.9, "least_unscreened_plasma_energy_over_polarisations_eV": 2.51, "polarisation_of_plasmon_and_onset": "across c", "lowest_plasmon_eV": 17.59, "interband_onset_eV": null, "reflectance_percent": {"450 nm": 48, "550 nm": 51, "633 nm": 53, "650 nm": 54}, "permittivity_at_633_nm": {"ε1": 2.6, "ε2": 21}, "interband_ε2": {"0.5 eV": 41, "0.75 eV": 46, "1 eV": 37, "1.25 eV": 27, "1.5 eV": 28, "2 eV": 21, "3 eV": 17, "5 eV": 14}, "colour_CIELAB": {"L*": 77, "a*": 1, "b*": 3, "C*": 3}, "sunlight_absorbed_by_an_opaque_piece_percent": 45, "daylight_through_a_10_nm_film_percent": 23, "width_of_hyperbolic_range_eV": 0.0, "absorption_of_a_small_sphere_in_water_um2_per_um3": {"400 to 700 nm": 13, "700 to 1350 nm": 4.5}, "mean_interband_ε2_from_800_to_2500_nm": 36}, "structure": {"cell": {"a": 5.709, "c": 9.58}, "sites": [["Zr", "1a", 0, 0, 0], ["Ta", "6i", 0.5, 0, 0.2483], ["Sn", "2c", "1/3", "2/3", 0], ["Sn", "2d", "1/3", "2/3", 0.5], ["Sn", "2e", 0, 0, 0.3212]], "relaxed_in": "r²SCAN", "starting_structure": "a guess, made by putting other elements into another crystal's structure, and relaxing or resizing it with learned potentials"}, "ground_state": {"method": "r²SCAN", "program": "dft", "energy_above_hull_meV_per_atom": 0, "magnetic_order": "none"}, "notes_on_the_results": {"notes": ["The free electrons' plasma energy is 2.90 eV (3.1 across c and 2.5 along c). The plasmon is given for light polarised across c, where the crystal conducts best. That polarisation's ε₁ first rises through zero at 0.49 eV, but with an ε₂ of 44 that is too damped to count as a plasmon. The lowest zero that is sharp, or has little loss, is the plasmon at 17.59 eV.", "For light polarised across c, the ε₂ of the transitions between bands is already over 1 at 0.3 eV, the lowest energy that is looked at, so no onset is given. A clear window, in which it stays under 1 just above the plasmon, is looked for only where the plasmon lies under 5 eV.", "The absorption of a small sphere of it in water has no strong, clear peak between 0.5 and 5 eV, but rises to 36 μm² per μm³ by 5 eV. The sphere's plasmon needs ε₁ near −3.5 and a small ε₂.", "From 4.83 eV to 5.50 eV, ε₁ is negative for one polarisation and positive for another, and that is the widest of several such stretches. But to count as hyperbolic it has to be larger in size than ε₂ in both, and no such range is 0.05 eV wide. Within that stretch it comes nearest at 5.36 eV, where ε is −1.9 + 14i across c and 1.1 + 11i along c.", "The remaining notes are on the crystal's structure and ground state.", "Spin–orbit coupling takes the ground state's density of states at the Fermi level from 0.39 to 0.30 per eV per atom."]}, "run_times": {"this_property": ["r²SCAN single point with independent-particle optics (13 atoms, 320 k-points, 202 bands, k·p interpolation between the k-points): 2.6 min on 4 vCPUs (AMD EPYC)."]}}